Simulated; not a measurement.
{"what": "The passage of one Ag atom through graphene with a six-atom hole (one ring).", "series": ["Metals through graphene with a six-atom hole (one ring) (the metal changes)", "Ag through openings in graphene (the opening changes)", "Ag through sheets with a six-atom hole (one ring) (the sheet changes)"], "method": "Plane-wave PAW DFT in our DFT code, with a smooth cutoff about 420 eV, Gaussian smearing of 0.05 eV, a dipole correction and a search for lower electronic states at each minimum and top. Structures, and every value that names no other method, are from r²SCAN+rVV10 on a shifted 2×2 k-mesh, at its own lattice constant. The values of HSE06+rVV10, rev-vdW-DF2, RPBE are single points at those structures, and not their own minima or saddles. HSE06's rVV10 has our DFT code's own fitted damping. RPBE has no dispersion. Each value under energies includes the change that r²SCAN+rVV10 gave on a shifted 4×4 k-mesh. The periodic cell is neutral, with one guest, and the sheet free-standing, with no substrate, metal film or field. Energies are static, with no zero-point or thermal terms, and with collinear spin and no spin–orbit coupling.", "search": "The learned potential PET-MAD-S 1.6 proposed the structures: it dropped the atom on up to ten spots of each face (or of one, where they're alike) and put it at 16 random places in the sheet, all within 3.4 Å of the defect's middle. The minima and tops given here were then relaxed in r²SCAN+rVV10, with every atom free and the cell fixed, the tops by a climbing elastic band. The atom was also dropped into the widest channel in r²SCAN+rVV10 itself. The path is the lowest over all those hops, which may be joined through copies by symmetry. Hops that looked far lower than the highest weren't climbed. No path was tried on which the atom stays behind in place of one of the sheet's, so a lower route may exist.", "lab_check": "The barriers are unchecked, as we found no measured one for a metal's passage through a known opening. Against related measurements, mostly on supported sheets or bulk crystals, r²SCAN+rVV10 missed two of our marks. Taking a top under the free atom's energy plus 0.3 eV as passable, it gave 4 of 5 reported outcomes (3 of them inferred with DFT's help), but not the only one that was blocked, Au at bilayer silica. For K on graphene it gave a binding 46% (0.46 eV) stronger, and a height just over 7% lower, than those on graphite, against marks of 25% and 7%. It met our marks on 6 bond lengths in graphene's holes (1.2% off on average; 4 are EXAFS fits of N-doped carbon powders) and on adatoms' sites and magnetism (5 of 6 right, but not Co's site).", "known_errors": "The search can miss a lower path or minimum. A second one, with other random starts and twice the effort, moved 5 of 58 random cases' barriers by over 0.1 eV: one down by 0.4 eV (53%), and four up by 8 to 14%. Another learned potential led DFT to a barrier over 0.1 eV lower in 2 of 27 (by 4 to 5%), and to such a deeper minimum in 1 of 28 (by 7% of its binding). Cells about twice as large moved 10 barriers by 0.05 eV on average (1.5% of their mean, but 45% of the smallest), and their binding energies by up to 7%, though the cases that depend most on the k-mesh weren't among them. In 4 cases VASP, on the same structures, differed by up to 0.02 eV in the barrier (at most 8%) and up to 0.13 eV in the binding energy (29% of that one).", "definitions": "A minimum counts if the guest has pulled none of the sheet's atoms from its place and lies within 4.2 Å of the defect's axis, or else only where no other was found. A landing is the lowest such one that an atom dropped from that side relaxed into, which can lie within the sheet, or at which the proposed paths stopped at over 0.5 Å from the middle on that side, if the way from there has the same top. A barrier is the path's top over that landing, so it leaves out the energy to get away again afterwards. The binding energy is the free atom's and the empty sheet's, less that of the deepest minimum that counts, which needn't lie on the path. A height is over the sheet's middle plane, as that lies about the atom. The solid metal is fcc Ag.", "empty_sheet": {"cell": "C66", "unstrained_lattice_constant_A": 2.455, "faces_are_alike": true, "widest_straight_channel_radius_to_the_nuclei_A": 2.92, "buckling_A": 0.0, "cell_moment_muB": {"r²SCAN+rVV10": 0.0, "HSE06+rVV10": 0.0, "rev-vdW-DF2": 0.0, "RPBE": 0.0}, "work_function_of_the_upper_face_eV": 4.36, "about": "This is the lowest form that was found from starts near the plain cut. One whose atoms have hopped to other sites could be lower.", "largest_move_as_the_opening_relaxed_A": 0.09}, "free_atom_moment_muB": {"r²SCAN+rVV10": 1.0, "HSE06+rVV10": 1.0, "rev-vdW-DF2": 1.0, "RPBE": 1.0}, "outcome": "From above the atom relaxes as far as it does from below, so no barrier was found on the way in. What holds it back is the depth of its minimum. In r²SCAN+rVV10 the opening holds the atom 4.2 eV more tightly than the perfect sheet does, so getting away costs more than passing.", "energies": {"barrier_from_above_eV": {"r²SCAN+rVV10": 0.0}, "binding_energy_eV": {"r²SCAN+rVV10": 4.47, "HSE06+rVV10": 4.26, "rev-vdW-DF2": 4.9, "RPBE": 4.16}, "deepest_minimum_over_the_solid_metal_eV": {"r²SCAN+rVV10": -1.31}, "deepest_minimum_over_an_adatom_on_the_perfect_sheet_eV": {"r²SCAN+rVV10": -4.19, "HSE06+rVV10": -4.08, "rev-vdW-DF2": -4.74, "RPBE": -4.41}}, "agreement": {"binding_energy": "The 4 functionals span 0.74 eV (17% of r²SCAN+rVV10's value), and agree on the sign."}, "landing_from_above": {"height_A": -0.0, "nearest_neighbours_A": {"C": [2.01]}, "guest_hirshfeld_moment_muB": 0.04, "guest_bader_charge_e": 0.57, "largest_move_of_a_sheet_atom_A": 0.17, "cell_moment_muB": {"r²SCAN+rVV10": 1.0, "HSE06+rVV10": 1.0, "rev-vdW-DF2": 1.0, "RPBE": 1.0}, "work_function_of_the_upper_face_eV": 4.67}, "structures": {"about": "Cartesian positions in Å, from r²SCAN+rVV10, of the guest and of 24 of the sheet's atoms about its way.", "cell": [[14.728, 0.0, 0.0], [-7.364, 12.755, 0.0], [0.0, 0.0, 14.0]], "empty": ["C -1.22 3.55 0.00", "C 0.00 2.92 0.00", "C 2.46 -2.83 0.00", "C 3.69 -3.55 0.00", "C 2.53 -1.46 0.00", "C 2.53 1.46 0.00", "C 3.68 0.71 0.00", "C 1.22 3.55 0.00", "C 2.46 2.83 0.00", "C 3.68 -0.71 0.00", "C 4.92 -1.42 0.00", "C -3.69 -3.55 0.00", "C -4.92 -1.42 0.00", "C -3.68 0.71 0.00", "C -1.23 -4.97 0.00", "C -2.46 -2.83 0.00", "C -1.22 -3.55 0.00", "C -3.68 -0.71 0.00", "C -2.53 -1.46 0.00", "C -2.53 1.46 0.00", "C -2.46 2.83 0.00", "C 1.23 -4.97 0.00", "C 0.00 -2.92 0.00", "C 1.22 -3.55 0.00"], "landing_from_above": ["Ag 0.00 -0.92 0.00", "C -1.22 3.56 0.03", "C 0.00 2.94 0.03", "C 2.44 -2.83 0.00", "C 3.67 -3.54 0.00", "C 2.36 -1.43 -0.01", "C 2.51 1.48 0.00", "C 3.65 0.70 -0.01", "C 1.22 3.56 0.03", "C 2.45 2.84 0.01", "C 3.60 -0.73 -0.01", "C 4.87 -1.42 -0.02", "C -3.67 -3.54 0.00", "C -4.87 -1.42 -0.02", "C -3.65 0.70 -0.01", "C -1.22 -4.99 0.00", "C -2.44 -2.83 0.00", "C -1.22 -3.57 0.00", "C -3.60 -0.73 -0.01", "C -2.36 -1.43 -0.01", "C -2.51 1.47 0.00", "C -2.45 2.84 0.01", "C 1.22 -4.99 0.00", "C 0.00 -2.93 0.00", "C 1.22 -3.57 0.00"]}, "run_times": ["relaxation with r²SCAN+rVV10 in our DFT code (2 atoms): 4 s on 8 vCPUs (AMD EPYC).", "starting structures, relaxed by the learned potential PET-MAD-S 1.6 (66 atoms): 50 s on 4 vCPUs (AMD EPYC).", "r²SCAN+rVV10 relaxations in our DFT code, with searches for lower electronic states, 24 runs (66 to 67 atoms): 105 to 263 s each on 16 vCPUs (AMD EPYC).", "a search for resting places and paths, by the learned potential PET-MAD-S 1.6 (67 atoms): 139 s on 8 vCPUs (AMD EPYC).", "single points in our DFT code, with searches for lower electronic states, by r²SCAN+rVV10, rev-vdW-DF2, RPBE, 3 runs (1 to 67 atoms): 34 to 619 s each on 16 vCPUs (AMD EPYC).", "HSE06+rVV10 single point in our DFT code, started from r²SCAN+rVV10's, with searches for lower electronic states, 3 runs (1 to 67 atoms): 17 to 35 s each on one H200.", "r²SCAN+rVV10 relaxation of the solid metal in our DFT code (1 atoms): 7 s on 8 vCPUs (AMD EPYC)."]}